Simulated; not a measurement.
{"formula": "Ca2Pd3Al9", "space_group": "Cmcm", "property": "optical response and colour of a metal", "method": {"name": "r²SCAN", "program": "dft", "known_error": "In our tests on 21 metals, its reflectance near 633 nm missed the measured one by 4 percentage points in the median, but by 19 to 28 in copper, TiN and AuAl₂, and in an earlier test by 38 in VN."}, "notes": ["The spectrum is that of independent particles, without local fields or spin–orbit coupling. The free electrons' damping isn't calculated, but taken as 0.1 eV. The transitions between bands are smeared by 0.1 eV, and their lifetimes, which would smooth peaks and dips, are left out.", "A reflectance is a flat surface's at normal incidence, and the colour is that of its mirror reflection in daylight. They and ε are means over polarisations. The film is free-standing and has that mean ε, and the sunlight is AM1.5G. The sphere is far smaller than the wavelength, and a value for a range is a mean over photon energy.", "The lowest plasmon is taken as the first energy at which ε₁ rises through zero with an ε₂ under 2, or under 5 if that zero is sharp. The strongest peak of energy loss can lie far higher. Over 8 eV ε₁ often grazes zero, so the plasmon can be many eV wide, and another zero could have counted. Its energy hasn't been tested against measurement."], "structure": {"cell": {"a": 13.153, "b": 7.675, "c": 9.495}, "sites": [["Ca", "8g", 0.1621, 0.1663, 0.25], ["Pd", "4a", 0, 0, 0], ["Pd", "8e", 0.3284, 0, 0], ["Al", "4c", 0, 0.8669, 0.25], ["Al", "8f", 0, 0.3338, 0.0511], ["Al", "8g", 0.1019, 0.5566, 0.25], ["Al", "16h", 0.1668, 0.1684, 0.5758]], "relaxed_in": "r²SCAN", "starting_structure": "a guess, made by putting other elements into another crystal's structure, and relaxing or resizing it with learned potentials"}, "values": {"unscreened_plasma_energy_of_free_electrons_eV": 3.21, "least_unscreened_plasma_energy_over_polarisations_eV": 2.31, "polarisation_of_plasmon_and_onset": "along a", "lowest_plasmon_eV": 15.66, "interband_onset_eV": null, "reflectance_percent": {"450 nm": 59, "550 nm": 59, "633 nm": 58, "650 nm": 58}, "permittivity_at_633_nm": {"ε1": 8.3, "ε2": 33}, "interband_ε2": {"0.5 eV": 33, "0.75 eV": 19, "1 eV": 15, "1.25 eV": 20, "1.5 eV": 27, "2 eV": 33, "3 eV": 20, "5 eV": 5.8}, "colour_CIELAB": {"L*": 81, "a*": 0, "b*": 0, "C*": 0}, "sunlight_absorbed_by_an_opaque_piece_percent": 44, "daylight_through_a_10_nm_film_percent": 14, "width_of_hyperbolic_range_eV": 0.0, "absorption_of_a_small_sphere_in_water_um2_per_um3": {"400 to 700 nm": 9.9, "700 to 1350 nm": 3.2}, "mean_interband_ε2_from_800_to_2500_nm": 21}, "ground_state": {"method": "r²SCAN", "program": "dft", "energy_above_hull_meV_per_atom": 0, "magnetic_order": "none"}, "notes_on_the_results": {"notes": ["The free electrons' plasma energy is 3.21 eV (3.6 along a, 3.5 along b and 2.3 along c). The plasmon is given for light polarised along a, where the crystal conducts best. That polarisation's ε₁ first rises through zero at 0.86 eV, but with an ε₂ of 24 that is too damped to count as a plasmon. The lowest zero that is sharp, or has little loss, is the plasmon at 15.66 eV.", "Up to 8 eV, the mean ε₂ of the transitions between bands has a local peak of 34 at 1.9 eV. For light polarised along a, the ε₂ of the transitions between bands is already over 1 at 0.3 eV, the lowest energy that is looked at, so no onset is given. A clear window, in which it stays under 1 just above the plasmon, is looked for only where the plasmon lies under 5 eV.", "At 633 nm, depending on the polarisation, it reflects 58% along a, 57% along b and 61% along c, a contrast of 5 points by the unrounded values.", "The absorption of a small sphere of it in water has no strong, clear peak between 0.5 and 5 eV, but rises to 90 μm² per μm³ by 5 eV. The sphere's plasmon needs ε₁ near −3.5 and a small ε₂.", "From 0.55 eV to 0.85 eV, ε₁ is negative for one polarisation and positive for another, and that is the widest of several such stretches. But to count as hyperbolic it has to be larger in size than ε₂ in both, and no such range is 0.05 eV wide. Within that stretch it comes nearest at 0.66 eV, where ε is −5.0 + 36i along a, −15 + 30i along b and 7.8 + 14i along c."]}, "run_times": {"this_property": ["r²SCAN single point with independent-particle optics (28 atoms, 144 k-points, 36-point k-mesh for the optics, 293 bands, k·p interpolation between the k-points): 1.8 min on 16 vCPUs (Intel Xeon)."]}}